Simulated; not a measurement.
{"formula": "KEuZnTe3", "space_group": "Cmcm", "property": "orbital make-up of the electronic states", "method": {"name": "r²SCAN+rVV10, with Löwdin's projections of the states", "program": "our DFT code", "known_error": "In our tests on 61 crystals, our DFT code and VASP agreed within 0.05 eV on a centre and 1 point on a share nine times in ten, but another choice of orbitals often changes a share by 10 to 60% of itself, and typically moves a centre by 0.1 eV, or by 0.3 for an early metal's d and 0.7 for a metal's p."}, "notes": ["Our DFT code projects the states on free atoms' orbitals, made orthogonal by Löwdin's method, and our own script averages over energy, so counts and shares are approximate.", "A shell's centre is the mean energy of the middle 80% of its filled states, over all its element's atoms, and its marks are the means around their 10% and 90% points. Its count includes its share of the bonds, so a formally empty shell has one too.", "In our tests against measurement (in arXiv:1505.05245 and arXiv:2007.11150), r²SCAN put the d states of Zn and Cd 1.6 to 3.2 eV too high.", "Energies are from the Fermi level, and states are counted down to −12 eV, or −17 for K 3p, Eu 5d, Zn 3d, Te 5s and Te 5p. A shell may have gaps between its marks, so its centre is a mean and needn't be a level. Weight in a distant band can pull a mark far out, and the centre too.", "Densities of states are of both spins, and are converged to about 5%, except beside narrow peaks and in dips. Those at the Fermi level are averaged over about 0.1 eV, so beside a steep edge they take in its tail.", "The empty d shell of K isn't projected on, though those of Ca, Sr and Ba are. So the other atoms' figures take in part of that weight, and can read up to about a fifth higher than they would beside one of those three.", "The rest of the states lies in shells that aren't named, such as most elements' outer s, or in no orbital, as between the atoms. Most metals' empty p shells aren't projected on, so their neighbours' counts and shares take in part of that weight.", "The d shell of Eu is wide enough to take in part of the neighbours' states, so its weight in the filled states and at the Fermi level can be too high.", "These states are calculated without spin–orbit coupling, which would split Eu 4f and Te 5p.", "The remaining notes are on the crystal's structure and ground state.", "r²SCAN puts Eu's filled 4f levels too high, which narrows the gap of a compound of divalent Eu or closes it, and its volume can be 5% too small."], "caution": "The crystal's structure or ground state is in some doubt; see the notes after the results.", "structure": {"cell": {"a": 4.394, "b": 15.283, "c": 11.976}, "sites": [["K", "4c", 0, 0.2541, 0.25], ["Eu", "4a", 0, 0, 0], ["Zn", "4c", 0, 0.5404, 0.25], ["Te", "4c", 0, 0.9336, 0.25], ["Te", "8f", 0, 0.3624, 0.5679]], "relaxed_in": "r²SCAN+rVV10", "starting_structure": "a guess, made by putting other elements into a structure that a learned potential had relaxed, and scaling its cell"}, "values": {"filled_shells": {"K 3p": {"electrons_per_atom": 6.0, "centre_eV": -13.71, "lower_mark_eV": -13.8, "upper_mark_eV": -13.7}, "Eu 5d": {"electrons_per_atom": 1.8, "centre_eV": null, "lower_mark_eV": null, "upper_mark_eV": -0.8}, "Eu 4f": {"electrons_per_atom": 6.6, "centre_eV": -0.56, "lower_mark_eV": -0.9, "upper_mark_eV": -0.2}, "Zn 3d": {"electrons_per_atom": 10.0, "centre_eV": -6.66, "lower_mark_eV": -6.7, "upper_mark_eV": -6.6}, "Te 5s": {"electrons_per_atom": 1.8, "centre_eV": -10.24, "lower_mark_eV": -10.8, "upper_mark_eV": -8.3}, "Te 5p": {"electrons_per_atom": 4.7, "centre_eV": -1.56, "lower_mark_eV": -3.3, "upper_mark_eV": -0.5}}, "states_at_the_fermi_level_per_eV_per_atom": 0.54, "mean_states_per_eV_per_atom_in_ranges_from_the_fermi_level": {"−1.5 to 0 eV": 1.66, "−0.3 to 0 eV": 0.91, "0 to 0.3 eV": 0.45, "0 to 1.5 eV": 0.11}, "shares_at_the_fermi_level_percent": {"Eu 4f": 53, "Te 5p": 43, "Eu 5d": 2, "the rest": 2}, "states_at_the_fermi_level_per_eV_per_atom_of_its_element": {"Eu 5d": 0.069, "Eu 4f": 1.71, "Zn 3d": 0.013, "Te 5s": 0.003, "Te 5p": 0.47}}, "ground_state": {"method": "r²SCAN+rVV10", "program": "our DFT code", "energy_above_hull_meV_per_atom": 44, "magnetic_order": "antiferromagnetic"}, "notes_on_the_results": {"notes": ["Part of Eu 5d lies far down, among the s bands, which pull its lower mark down to −10.2 eV, and can pull its centre too, which comes out at −3.06 eV, so neither is given as a value.", "Within 1.5 eV of the Fermi level the density of states, per eV and atom and averaged over about 0.1 eV, is highest (2.98) at −0.50 eV. It stays above half of that from −0.97 to −0.38 eV. Within 1.5 eV of the Fermi level it is lowest (0.000) at +1.40 eV.", "The remaining notes are on the crystal's structure and ground state.", "r²SCAN+rVV10 can choose the wrong magnetic order in a metal."]}, "run_times": {"this_property": ["Our DFT code, r²SCAN+rVV10 single point with density of states (24 atoms, 72 k-points, 450-point k-mesh for the density of states, spin-polarised): 11 min on 16 vCPUs (AMD EPYC)."]}}